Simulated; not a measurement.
{"formula": "NdCdTl", "space_group": "P6_3/mmc", "property": "orbital make-up of the electronic states", "method": {"name": "r²SCAN, with Löwdin's projections of the states", "program": "our DFT code", "known_error": "In our tests on 61 crystals, our DFT code and VASP agreed within 0.05 eV on a centre and 1 point on a share nine times in ten, but another choice of orbitals often changes a share by 10 to 60% of itself, and typically moves a centre by 0.1 eV, or by 0.3 for an early metal's d and 0.7 for a metal's p."}, "notes": ["Our DFT code projects the states on free atoms' orbitals, made orthogonal by Löwdin's method, and our own script averages over energy, so counts and shares are approximate.", "A shell's centre is the mean energy of the middle 80% of its filled states, over all its element's atoms, and its marks are the means around their 10% and 90% points. Its count includes its share of the bonds, so a formally empty shell has one too.", "In our tests against measurement (in arXiv:1505.05245 and arXiv:2007.11150), r²SCAN put the d states of Zn and Cd 1.6 to 3.2 eV too high.", "Energies are from the Fermi level, and states are counted down to −17 eV. A shell may have gaps between its marks, so its centre is a mean and needn't be a level. Weight in a distant band can pull a mark far out, and the centre too.", "Densities of states are of both spins, and are converged to about 5%, except beside narrow peaks and in dips. Those at the Fermi level are averaged over about 0.1 eV, so beside a steep edge they take in its tail.", "The rest of the states lies in shells that aren't named, such as most elements' outer s, or in no orbital, as between the atoms. Most metals' empty p shells aren't projected on, so their neighbours' counts and shares take in part of that weight.", "The d shell of Nd is wide enough to take in part of the neighbours' states, so its weight in the filled states and at the Fermi level can be too high.", "These states are calculated without spin–orbit coupling, which would split Tl 6p.", "The remaining notes are on the crystal's structure and ground state.", "A real form can lie above another if it is made at high pressure or temperature. DFT can also misrank two forms, as r²SCAN puts rutile above anatase, and hcp Co above bcc.", "Nd is calculated as trivalent, with its 4f electrons held in the core, so their moment and levels are left out. Its PAW file is pslibrary's, regenerated with an added f projector that was set by agreement with VASP.", "The ground state's values with spin–orbit coupling are our DFT code's without it, plus the changes that VASP finds in r²SCAN, since our DFT code can't add it with our PAW files that hold 4f electrons in the core."], "caution": "The crystal's structure or ground state is in some doubt; see the notes after the results.", "structure": {"cell": {"a": 4.952, "c": 7.584}, "sites": [["Nd", "2a", 0, 0, 0], ["Cd", "2c", "1/3", "2/3", 0.25], ["Tl", "2d", "1/3", "2/3", 0.75]], "relaxed_in": "r²SCAN", "starting_structure": "a calculated one from the Materials Project"}, "values": {"filled_shells": {"Nd 5d": {"electrons_per_atom": 2.3, "centre_eV": -1.81, "lower_mark_eV": -6.4, "upper_mark_eV": -0.2}, "Cd 4d": {"electrons_per_atom": 9.9, "centre_eV": -9.19, "lower_mark_eV": -9.4, "upper_mark_eV": -9.0}, "Tl 6s": {"electrons_per_atom": 1.4, "centre_eV": -6.97, "lower_mark_eV": -9.1, "upper_mark_eV": -3.8}, "Tl 6p": {"electrons_per_atom": 2.8, "centre_eV": -1.89, "lower_mark_eV": -4.7, "upper_mark_eV": -0.4}}, "states_at_the_fermi_level_per_eV_per_atom": 0.5, "mean_states_per_eV_per_atom_in_ranges_from_the_fermi_level": {"−1.5 to 0 eV": 0.64, "−0.3 to 0 eV": 0.58, "0 to 0.3 eV": 0.47, "0 to 1.5 eV": 0.44}, "shares_at_the_fermi_level_percent": {"Nd 5d": 62, "Tl 6p": 28, "Cd 4d": 1, "Tl 6s": 1, "the rest": 8}, "states_at_the_fermi_level_per_eV_per_atom_of_its_element": {"Nd 5d": 0.92, "Cd 4d": 0.017, "Tl 6s": 0.01, "Tl 6p": 0.42}}, "ground_state": {"method": "r²SCAN", "program": "our DFT code", "energy_above_hull_meV_per_atom": 54, "magnetic_order_without_4f_moments": "ferromagnetic", "kind_of_order_is_decided_in_this_method": false}, "notes_on_the_results": {"notes": ["Within 1.5 eV of the Fermi level the density of states, per eV and atom and averaged over about 0.1 eV, is highest (0.72) at −0.35 eV. It stays above half of that from −1.93 to +0.83 eV, which reaches beyond those 1.5 eV. Within 1.5 eV of the Fermi level it is lowest (0.34) at +1.00 eV.", "The remaining notes are on the crystal's structure and ground state.", "The crystal lies 54 meV per atom above another structure of this formula, one from OQMD in space group P6_3mc.", "The magnetic order is undecided, since a rougher run with opposed spins, which are slight within the atomic spheres, ended near or below parallel spins and wasn't followed up. DFT often gives a metal weak moments, outside its 4f shells, that the real one lacks, so this one's may not be real."]}, "run_times": {"this_property": ["Our DFT code, r²SCAN single point with density of states, 2 runs (6 atoms, 2,025-point k-mesh for the density of states, spin-polarised): 19 s (320 k-points) and 30 s (1,183 k-points) on 16 vCPUs (AMD EPYC)."]}}